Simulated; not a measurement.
{"formula": "Mg2Ni5CuB2", "space_group": "P4/mbm", "property": "relaxed structure and formation energy", "method": {"name": "r²SCAN", "program": "dft", "known_error": "On alloys and other crystals with few anions or none in our tests, it missed measured formation enthalpies by 0.05 eV per atom and volumes by 1.5% on average. Its competing phases and elements may have used any of our builds. Put on one zero, their energies agreed within 0.13 meV per atom in nine of ten, but about one magnetic run in fifty ended in another state."}, "notes": ["A learned potential took the relaxation's first steps, and DFT finished it. No distortion of lower symmetry was looked for, except any that an order of spins or orbitals brings, so the crystal may be unstable against one.", "The hull is built from a list of measured and predicted phases of these elements, in the same method. Most of those were relaxed by a learned potential and then loosely by DFT, which in a few left the potential's cell as it was.", "In our tests the cohesive energies of 22 transition metals missed by 0.4 eV per atom on average, and a compound carries its elements' errors in proportion.", "The states at the Fermi level are averaged over about 0.1 eV.", "A label such as Ni1 counts that element's sites, in the structure's order.", "Our list of phases has no other structure of this formula, so none was compared."], "values": {"formation_energy_eV_per_atom": -0.28, "energy_above_hull_meV_per_atom": 32, "cohesive_energy_eV_per_atom": 4.58, "band_gap_eV": 0.0, "states_at_fermi_level_per_eV_per_atom": 0.31, "unenhanced_sommerfeld_coefficient_mJ_per_K2_per_mol_of_atoms": 0.72, "density_g_per_cm3": 6.66, "volume_Å3_per_atom": 10.65, "magnetic_order": "none", "dimensions_of_bonding": 3, "is_polar": false, "nearest_neighbours_Å": {"Ni–B": 2.03, "Mg–B": 2.42, "Ni–Cu": 2.46}, "neighbours": {"Mg": "3 B (1 at 2.42 and 2 at 2.59 Å), 10 Ni (2 at 2.58, 4 at 2.64 and 4 at 2.71 Å) and 2 Mg at 2.93 Å", "Ni1": "4 B at 2.09 Å, 4 Ni at 2.46 Å and 4 Mg at 2.58 Å", "Ni2": "2 B at 2.03 Å (92° apart), 2 Ni at 2.46 and 2.53 Å, 2 Cu at 2.46 Å and 4 Mg (2 at 2.64 and 2 at 2.71 Å)", "Cu": "8 Ni at 2.46 Å and 2 Cu at 2.93 Å", "B": "6 Ni (4 at 2.03 and 2 at 2.09 Å) and 3 Mg (1 at 2.42 and 2 at 2.59 Å)"}, "shortest_distances_of_other_pairs_Å": {"Mg–Cu": 3.14}, "lowest_mixture_of_other_formulas": [{"formula": "Mg3Ni6CuB2", "space_group": "R-3m", "share_of_atoms": 0.6, "formation_energy_eV_per_atom": -0.315, "structure_is_from": "our own calculations"}, {"formula": "MgNi3B2", "space_group": "P6_422", "share_of_atoms": 0.218, "formation_energy_eV_per_atom": -0.393, "structure_is_from": "the Materials Project"}, {"formula": "Mg3Ni20B6", "space_group": "Fm-3m", "share_of_atoms": 0.132, "formation_energy_eV_per_atom": -0.289, "structure_is_from": "the Materials Project"}, {"formula": "Cu", "share_of_atoms": 0.05}], "energy_above_that_mixture_meV_per_atom": 32}, "structure": {"cell": {"a": 8.529, "c": 2.927}, "sites": [["Mg", "4g", 0.1762, 0.6762, 0], ["Ni", "2c", 0, 0.5, 0.5], ["Ni", "8j", 0.0699, 0.2206, 0.5], ["Cu", "2a", 0, 0, 0], ["B", "4g", 0.3769, 0.8769, 0]], "relaxed_in": "r²SCAN", "before_relaxation": {"source": "a calculated one from the Alexandria database", "space_group": "P4/mbm", "cell": {"a": 8.626, "c": 2.95}, "sites": [["Mg", "4g", 0.1764, 0.6764, 0], ["Ni", "2c", 0, 0.5, 0.5], ["Ni", "8j", 0.0698, 0.2211, 0.5], ["Cu", "2a", 0, 0, 0], ["B", "4g", 0.3773, 0.8773, 0]]}}, "notes_on_the_results": {"notes": ["The formation energy is relative to hcp Mg, ferromagnetic fcc Ni, fcc Cu and α-rhombohedral B.", "No lower state came from starting with parallel spins."]}, "run_times": {"relaxation_and_ground_state": ["The learned potential PET-OMat, first guess at the structure, which DFT may not use (20 atoms): 10 s on 4 vCPUs (AMD EPYC).", "r²SCAN single point, 5 runs (20 atoms): from 25 s (144 k-points, spin-polarised, light settings) to 48 s (384 k-points) on 4 vCPUs (Intel Xeon), summing to 2.8 min.", "r²SCAN relaxation (20 atoms, 162 k-points, 6 steps): 14 s on 16 vCPUs (Intel Xeon).", "r²SCAN single point with band energies (20 atoms, 224 k-points, bands at 133 k-points): 16 s on 16 vCPUs (Intel Xeon).", "Together these used 20 vCPU-minutes."]}}